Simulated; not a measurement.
{"formula": "Ca3WO6", "space_group": "R-3", "property": "point defect", "of": {"defect": "C on O's site", "site": ["O", "18f", 0.0275, 0.1852, 0.4039]}, "method": {"name": "r²SCAN supercell at one k-point, searched from several starting structures in PBEsol, relaxed in VASP, given its energies by single points in our DFT code, corrected for its size, and set against HSE06's band edges", "program": "VASP 6.6.1 for the supercells' structures, with our DFT code for their energies, our DFT code for the band edges and the permittivity, and pydefect 0.10.1 for the correction", "known_error": "Twenty-four acceptors' levels were 0.26 eV from measured ones on average, and mostly too deep; formation energies were 0.5 eV off for Schottky and Frenkel pairs, nearly all in halides, and a like calculation of neutral oxygen vacancies was 0.8 eV off. All those tests but the oxygen vacancies' had VASP's energies for the supercells, and not our DFT code's. The cells weren't relaxed again in our DFT code, which would usually change the energies only slightly. A capture's relaxation and emission peak are more sensitive to that."}, "notes": ["The remaining notes are on the crystal's structure and ground state.", "In a wide-gap oxide of Ti, V, Nb, Ta, Mo or W, the gap in r²SCAN is typically 0 to 15% below the measured edge of absorption, by our tests."], "values": {"host_band_gap_eV": 4.88, "stable_charges": [4, 2, 1, -1, -2], "further_charges_may_be_stable": true, "transition_levels": [{"charges": "+4/+2", "above_valence_band_eV": null, "below_conduction_band_eV": null}, {"charges": "+2/+1", "above_valence_band_eV": 2.89, "below_conduction_band_eV": 1.99}, {"charges": "+1/-1", "above_valence_band_eV": 3.45, "below_conduction_band_eV": 1.42}, {"charges": "-1/-2", "above_valence_band_eV": 3.45, "below_conduction_band_eV": 1.42}], "formation_energy_with_fermi_level_at_valence_band_top_eV": {"+4": null, "+3": null, "+2": null, "+1": null, "0": 4.75, "-1": 8.18, "-2": 11.64}, "formation_energy_with_fermi_level_in_mid_gap_eV": 3.27, "growth_for_these_energies": {"favours_the_defect": "most", "chemical_potentials_from_elements_at_0_K_eV": {"C": 0.0, "O": -3.67}, "in_equilibrium_with": ["elemental C", "solid CaO from the Materials Project", "solid WC from the Materials Project"]}, "unpaired_electrons": {"+4": 0, "+2": null, "+1": null, "-1": 1, "-2": 0}}, "structure": {"cell": {"a": 9.358, "c": 10.968}, "sites": [["Ca", "18f", 0.0415, 0.2697, 0.2057], ["W", "3a", 0, 0, 0], ["W", "3b", 0, 0, 0.5], ["O", "18f", 0.0261, 0.1773, 0.896], ["O", "18f", 0.0275, 0.1852, 0.4039]], "relaxed_in": "r²SCAN", "starting_structure": "a calculated one from the Alexandria database"}, "ground_state": {"method": "r²SCAN", "program": "our DFT code", "energy_above_hull_meV_per_atom": 0, "magnetic_order": "none"}, "notes_on_the_results": {"notes": ["Charges from +4 to −2 were calculated, in a supercell of 80 atoms whose images lie 11.0 Å apart. There, at one mean-value k-point, away from Γ, VASP relaxed 23 defect structures with PBEsol, and then, with r²SCAN, the best at each charge that the defect held. A relaxation stops, often at its first step in the second functional, once it is predicted to gain under 4 meV more in the first or 8 meV in the second, and that gain is counted. One that runs out of steps may have up to 50 meV left. The size correction (after Kumagai and Oba) uses a static permittivity of 12.3 to 14.2 by axis. Of two sites it is on the one that is lowest at a charge of −2, by 0.07 eV in PBEsol. Its other charges were started only there, and on another site its levels may differ.", "Aligned by the mean electrostatic potential, HSE06's valence-band top lies 0.71 eV below r²SCAN's, and its conduction-band bottom 0.45 eV above r²SCAN's, whose gap is 3.71 eV with the supercell's settings. These values leave out spin–orbit coupling, which narrows the ground state's gap by 0.07 eV. Unless it is said below, a deep level stays put while those edges move, so its depth changes by that edge's shift.", "The formation energies and levels are from single points in our DFT code with r²SCAN, at the same k-point, on the structures that VASP relaxed: the perfect cell's and the defect's at charges of +4, +3, +2, +1, 0, −1 and −2. The elements' energies are our DFT code's too, as the chemical potentials are. The structures, the spins, the orbitals that decide which states count and the relaxation that follows a capture are VASP's. So are r²SCAN's own gap and band edges above, and the energy by which the perfect crystal traps a carrier, which therefore compares only roughly with the energies here.", "The level (+1/−1) takes more than one electron at once, but there the charge 0 lies 0.02 eV higher, so near that a negative U isn't shown.", "At a charge of −2, it has 1 W at 1.79 Å and 3 Ca at 2.34 to 2.47 Å, where O had 1 W at 1.93 Å and 3 Ca at 2.29 to 2.44 Å. At a charge of −1, with one unpaired electron and 54% of the atoms' spin on one C, it has 1 W at 1.89 Å and 3 Ca at 2.40 to 2.56 Å, where O had 1 W at 1.93 Å and 3 Ca at 2.29 to 2.44 Å. At a charge of +1, with one unpaired electron and 47% of the atoms' spin on one C, it has 1 O at 1.40 Å and 1 W at 2.00 Å, where O had 1 W at 1.93 Å and 3 Ca at 2.29 to 2.44 Å (of which 3 Ca are now 2.59 to 3.64 Å away), and lies 1.2 Å off the site. At a charge of +2, it has 1 O at 1.28 Å and 1 W at 2.07 Å, where O had 1 W at 1.93 Å and 3 Ca at 2.29 to 2.44 Å (of which 3 Ca are now 2.71 to 3.60 Å away), and lies 1.2 Å off the site. At a charge of +4, it has 2 O at 1.28 Å and 1 W at 2.13 Å, where O had 1 W at 1.93 Å and 3 Ca at 2.29 to 2.44 Å (of which 3 Ca are now 2.82 to 4.20 Å away), and lies 1.6 Å off the site, and one O atom has moved 1.5 Å towards the defect's site.", "O₂ is taken as no richer than at 1000 K and 1 bar, and all else is at 0 K. With the Fermi level near enough to the valence-band top its energy is below zero, so it would form until it had pushed the Fermi level back.", "The size correction reaches 2.1 eV, so the energy at a charge of +4 is less sure. No charge more positive than +4 was calculated, though it may reach one, so a level may be missing, and the formation energy too high. Only the nearest neighbours are listed, so longer bonds may be left out. In such a compound of W, HSE06's gap may be too wide as well as too narrow, and the levels' depths err with it. The edges' error also passes into the formation energies of charged states, and of those with a shallow or localised carrier.", "At one or more charges, the potentials at the distant atoms, on which the correction for the supercell's size is aligned, disagree among themselves. So that correction is unusually uncertain there, and the values that it's likeliest to spoil aren't given.", "With two or more holes, this defect may have a lower structure than the search found, since the atoms around it can then bond or move in more ways than were tried. So the values that this is likeliest to change aren't given, and the others are for the structures that were found."]}, "run_times": {"this_property": ["Our DFT code, r²SCAN single point (20 atoms, 54 k-points): 12 s on 4 vCPUs (AMD EPYC).", "Our DFT code, HSE06 single point with band energies (20 atoms, 3×3×3 k-mesh, bands at 2 k-points): 48 s on 16 vCPUs (AMD EPYC).", "Our DFT code, r²SCAN single point with band energies (20 atoms, 81 k-points, bands at 4 k-points): 12 s on 4 vCPUs (AMD EPYC).", "Our DFT code, r²SCAN DFPT Γ-point phonons, permittivity and Born charges with their ground state (20 atoms, 54 k-points, further k-points of its own for the field's response): 42 s on 16 vCPUs (AMD EPYC).", "pydefect, finite-size charge corrections, 28 runs: 2 to 4 s each on 4 vCPUs, summing to 71 s.", "Our DFT code, r²SCAN single point, 8 runs (80 atoms, 1 k-point): from 30 s to 3.0 min (spin-polarised, charged cell) on 4 vCPUs (Intel Xeon), summing to 14 min.", "Its runs, timed or not, include those on the perfect crystal, and any on an element, but not those behind its hull of competing phases."]}}